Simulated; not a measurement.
{"formula": "PdAu14Sb", "space_group": "Amm2", "property": "relaxed structure and formation energy", "method": {"name": "r²SCAN", "program": "dft", "known_error": "On alloys and other crystals with few anions or none in our tests, it missed measured formation enthalpies by 0.05 eV per atom and volumes by 1.5% on average. Its competing phases and elements may have used any of our builds. Put on one zero, their energies agreed within 0.13 meV per atom in nine of ten, but about one magnetic run in fifty ended in another state."}, "notes": ["A learned potential took the relaxation's first steps, and DFT finished it. No distortion of lower symmetry was looked for, except any that an order of spins or orbitals brings, so the crystal may be unstable against one.", "The values with spin–orbit coupling rest on a further run, with no atom moved. All the others leave it out.", "The hull is built from a list of measured and predicted phases of these elements, in the same method. Most of those were relaxed by a learned potential and then loosely by DFT, which in a few left the potential's cell as it was.", "In our tests the cohesive energies of 22 transition metals missed by 0.4 eV per atom on average, and a compound carries its elements' errors in proportion.", "The states at the Fermi level are averaged over about 0.1 eV.", "A label such as Au1 counts that element's sites, in the structure's order.", "The formation energy is relative to fcc Pd (ferromagnetic in r²SCAN, unlike the real metal; the moments lower that metal by about 10 meV per Pd atom), fcc Au and rhombohedral Sb.", "Our list of phases has no other structure of this formula, so none was compared."], "structure": {"cell": {"a": 9.7, "b": 5.732, "c": 10.216}, "sites": [["Pd", "2a", 0, 0, 0], ["Au", "2b", 0.5, 0, 0.1667], ["Au", "2b", 0.5, 0, 0.6684], ["Au", "4c", 0.2463, 0, 0.8337], ["Au", "4c", 0.2547, 0, 0.331], ["Au", "4d", 0, 0.2482, 0.2494], ["Au", "4e", 0.5, 0.2489, 0.917], ["Au", "8f", 0.2522, 0.2481, 0.0827], ["Sb", "2a", 0, 0, 0.4997]], "relaxed_in": "r²SCAN", "before_relaxation": {"source": "a calculated one from the Alexandria database", "space_group": "Amm2", "cell": {"a": 9.746, "b": 5.722, "c": 10.486}, "sites": [["Pd", "2a", 0, 0, 0], ["Au", "2b", 0.5, 0, 0.1762], ["Au", "2b", 0.5, 0, 0.6775], ["Au", "4c", 0.2465, 0, 0.8392], ["Au", "4c", 0.2543, 0, 0.3369], ["Au", "4d", 0, 0.2489, 0.249], ["Au", "4e", 0.5, 0.2488, 0.926], ["Au", "8f", 0.2522, 0.2485, 0.0883], ["Sb", "2a", 0, 0, 0.4984]]}}, "values": {"formation_energy_eV_per_atom": -0.002, "energy_above_hull_meV_per_atom": 52, "cohesive_energy_eV_per_atom": 3.41, "band_gap_eV": 0.0, "states_at_fermi_level_per_eV_per_atom": 0.34, "unenhanced_sommerfeld_coefficient_mJ_per_K2_per_mol_of_atoms": 0.79, "density_g_per_cm3": 17.46, "volume_Å3_per_atom": 17.75, "magnetic_order": "none", "formation_energy_with_spin_orbit_eV_per_atom": 0.001, "band_gap_with_spin_orbit_eV": 0.0, "states_at_fermi_level_with_spin_orbit_per_eV_per_atom": 0.35, "dimensions_of_bonding": 3, "is_polar": true, "nearest_neighbours_Å": {"Au–Au": 2.84, "Pd–Sb": 2.87}, "neighbours": {"Pd": "2 Sb at 2.87 Å and 10 Au at 2.92 to 2.95 Å [anticuboctahedron]", "Au1, Au2 and Au6": "12 Au at 2.85 to 2.98 Å [anticuboctahedron]", "Au3": "11 Au at 2.87 to 2.98 Å and 1 Pd at 2.93 Å [cuboctahedron]", "Au4": "11 Au at 2.87 to 2.97 Å and 1 Sb at 3.01 Å [cuboctahedron]", "Au5": "8 Au at 2.84 to 2.98 Å, 2 Pd at 2.92 and 2.94 Å and 2 Sb at 2.93 Å [anticuboctahedron]", "Au7": "10 Au at 2.84 to 2.98 Å, 1 Pd at 2.95 Å and 1 Sb at 2.96 Å [cuboctahedron]", "Sb": "2 Pd at 2.87 Å and 10 Au (4 at 2.93, 4 at 2.96 and 2 at 3.01 Å) [anticuboctahedron]"}, "lowest_mixture_of_other_formulas": [{"formula": "Au", "share_of_atoms": 0.875}, {"formula": "PdSb", "space_group": "P6_3/mmc", "share_of_atoms": 0.125, "formation_energy_eV_per_atom": -0.429, "structure_is_from": "the Materials Project"}], "energy_above_that_mixture_meV_per_atom": 52}, "notes_on_the_results": {"notes": ["No lower state came from starting with parallel spins."]}, "run_times": {"relaxation_and_ground_state": ["The learned potential PET-MAD, first guess at the structure, which DFT may not use (16 atoms): 11 s on 4 vCPUs (AMD EPYC).", "r²SCAN single point, 2 runs (16 atoms): 23 s (120 k-points, light settings) and 28 s (32 k-points, spin-polarised) on 4 vCPUs (AMD EPYC).", "r²SCAN single point, 3 runs (16 atoms): from 14 s (120 k-points, spin-polarised, light settings) to 1.9 min (768 k-points) on 16 vCPUs (Intel Xeon), summing to 2.5 min.", "r²SCAN relaxation, 2 runs (16 atoms, 5 steps): 61 s (128 k-points) and 2.5 min (768 k-points) on 16 vCPUs (Intel Xeon).", "r²SCAN single point with band energies (16 atoms, 180 k-points, bands at 148 k-points): 46 s on 16 vCPUs (Intel Xeon).", "r²SCAN single point with density of states (16 atoms, 75 k-points, 600-point k-mesh for the density of states): 41 s on 16 vCPUs (Intel Xeon).", "r²SCAN+SOC single point with density of states (16 atoms, 75 k-points, 600-point k-mesh for the density of states): 1.7 min on 16 vCPUs (Intel Xeon).", "Together these used 2.5 vCPU-hours."]}}